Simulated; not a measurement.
{"film": "Ir", "face": "Ir(111)", "precursor": "IrCp(CO)2", "co_reactants": ["chd"], "abbreviations": {"chd": "1,3-cyclohexadiene, C6H8", "CpH": "cyclopentadiene, C5H6", "Cp": "cyclopentadienyl, C5H5", "C6H6": "benzene, C6H6"}, "about": "A calculated cycle of thermal atomic layer deposition (ALD), in growth on one face of the film itself, so it says nothing of nucleation on another material. Its values are calculated, and use a measurement only where they say so. The precursor and the process may never have been tried, and volatility wasn't calculated. * marks an adsorbed species, (g) a gas and (s) a solid. Formulas show which atoms are joined, and no multiple bonds.", "caveat": "In rev-vdW-DF2's tests of this slab with Cl, CO and an adatom, a finer k-mesh than the energies' moved an energy of adsorption by up to 0.02 eV (1.0%), a wider cell (where the site was the same) by 0.05 eV (2.3%), and more held layers by 0.06 eV (2.9%), where the percentages are of those energies' mean size.", "series": ["Thermal ALD on Ir(111) with chd, in which the metal's precursor changes", "Thermal ALD on Ir(111) from IrCp(CO)2, in which the co-reactant changes", "Thermal ALD from IrCp(CO)2 and chd, in which the film or its face changes"], "conditions": "IrCp(CO)2 at 10 Pa for 2 s, then chd at 100 Pa for 10 s, each followed by 5 s in vacuum.", "method": {"slab": "The slab was cut from the crystal at rev-vdW-DF2's lattice (a = 3.859 Å), and is 11.1 Å thick, with its lowest 67% of atoms held.", "dft": "Plane-wave PAW DFT in our DFT code. Each adsorbed fragment and each step was calculated alone on a slab about 11 to 14 Å wide. Learned potentials proposed poses and paths, and rev-vdW-DF2 gave the structures and the adsorbates' harmonic vibrations. r²SCAN+rVV10, optB88-vdW and RPBE are single points on those. optB88-vdW is close kin to rev-vdW-DF2, so their agreement shows little. RPBE has no dispersion, and can leave a molecule unbound on those structures, which acts as a false barrier to its landing, so its kinetics means little for bulky precursors.", "network": "The steps were listed by rule: the loss of each ligand, the scissions of small fragments, chosen transfers of H and of ligands, and the ways to volatile products. A step outside that list may be faster. A metal complex or silane that any of our cycles doses is taken only in the pose in which it lands, even where a step makes it on the face. Some have a form that is lower by 0.2 to about 2 eV, so such a step can be far too slow. A larger ligand breaks down only by the one or two routes that a rough search with the learned potential PET-MAD found easiest, and takes H in one order. That choice matters: for one Ru precursor, adding other cycles' carbon fragments cut the growth 7 to 600 times, and the precursor's own deposition thousands of times.", "rates": "Harmonic transition-state theory, on the adsorbates' own modes less a saddle's lowest, with those under 50 cm⁻¹ raised to that, and ideal gases with their full entropy. There's no tunnelling, and equivalent paths count once. Diffusion and a molecule's landing in its adsorbed state are assumed to have no barrier. An atom joins or leaves a solid, with no barrier, as a bare adatom. On a flat face a lone one usually lies well above the solid, so the last ligand may leave more easily at a real step or island. A metal atom can also do so with one of the face's O, as at a kink, and in a further run with one halogen. Either can give etching, which may or may not be real. Where DFT's layers of a compound film's own elements, or of Al or Zn, gather into islands, atoms also pass straight between those and the solids, which can speed etching as well as growth, though a step's values are a lone adatom's. Other atoms first have to leave theirs.", "simulation": "Our own mean-field rate equations, with 15 sites a nm² and nothing fitted to measurements, ran from the clean face for up to 100 cycles. Residues can go on building up for thousands, so even a growth that isn't marked as still changing may later fall, or stop. By-products never return, one with a metal, Si or B but no C or H leaves no faster than its vapour pressure in that functional allows (where it isn't also a reactant, and the calculated solids and 100 Pa of O2 can make it up; RPBE's is often many powers of ten above the others', and can give false etching), and the face keeps its structure. In a cycle, residues stay on top and block the face, and a solid that their chemical potentials favour is only noted. The precursor was also run by itself, on the steps that all its cycles on this face share, and once more with its metal's carbides, nitrides, oxides and phosphides free to grow and one atomic layer of the film within reach. Any carbon of its own can also become graphite, with no barrier, in a third such run, and in no other. In those three its own O, and its N except on a nitride, are crowded as its other fragments are. No other solid has a surface of its own, so the model can miss the growth of an oxide that ends a real window. The cycles ended sooner only where they repeated exactly, or were very slow to integrate. Any others are marked as still changing if their deposit varied by over 5% plus 0.005 atoms a nm² in the last 30, unless they swing. A swing's mean can depend on the time steps. Bare foreign adatoms that are under 1e-20 a site name no solid, unless the face also holds islands of them, or bare carbon chains.", "crowding": "A fragment's binding weakens as in DFT's layers of it, or of one with the same two or more atoms other than H, and steeply beyond the densest, which a small cell can make too sharp for a large ligand. Any other, and NH3, is raised by the layer's spreading pressure times its van der Waals footprint, and if it's volatile by at most its binding. Any attraction in DFT's layers is left out, unless single atoms gather into islands. A gas with a calculated vapour pressure counts as volatile above 1e-4 Pa, a sharp switch that can itself start or stop the growth. Only this cycle's own layers lend their curves, so another cycle on this face may crowd the same fragment differently. A molecule that may lie on top of the layer takes almost no room, so one that evaporates slowly can pile up past a layer. A metal complex's saddle is raised as its reactants are, and any other by the mean of its two sides. There are no hydrogen bonds between unlike species, so NH3 and H2O are hindered too much. In 5678 of our rev-vdW-DF2 calculations of a fragment or a saddle in a layer of another, made after this rule was chosen, the mean rise was 0.52 eV, and 0.80 eV by this rule, whose mean error was 0.50 eV (77% of the rises' mean size). 40% of those layers were of O, CO, Cl or F, and 75% on pure metals. A full layer can jam, since a step's products need their whole size in it, which can give a false lack of growth. Growth can be very sensitive to those sizes: making one residue 7% smaller cut one cycle's a hundredfold, and giving fragments that differ only in H their own sizes, in place of one, moved some onsets by over 200 K, in several functionals alike. The model also assumes that H crowds only H, that bare metal atoms crowd only each other, that a co-reactant's own O, N, halogen, Si, B, Al or Zn species crowd only each other (but for O beside a halide or oxide precursor), and that all the rest crowd each other. In DFT's layers those groups do crowd each other. The assumption stands in for a real layer's defects and for reactions on top of it, so the groups' amounts can add up to more than a real face holds. One further run has a single group. Where a layer was calculated in two cells, and its lone fragment binds more strongly in the wider one than in the narrower, that gain is left out, as is any smaller repulsion."}, "checks_against_measurements": ["This model missed our pass mark against published processes (70% of each outcome right, and temperatures within 50 K, better than guessing their median and 75% in order). So did an earlier version, whose cases guided its changes. It ran at its own doses, on flat faces, and is fitted to no case, but wasn't built blind to any. Growth counted, self-limited or not, at any temperature that the paper tried, unless one foreign solid stayed favoured. The figures are rev-vdW-DF2's. Its new cases are too few for a pass. Of 6 processes that grew the metal, it grew it in 3, but all of those are just old cases with one more dose. In 6 that grew an oxide or a nitride, it grew no metal, but nothing else either. For 7 precursors, its temperatures of decomposition were a mean 219 K from the published ones (42% of the absolute temperature; +162 K with its sign), or 120 K (23%; +40 K) if their carbon can become graphite, against 85 K for guessing their median. Many of the published ones are only upper bounds, and one is disputed. On the old cases, which are no test of the changes, it grew the metal in 19 of the 24 that did (RPBE in 4, and rev-vdW-DF2 in 2 if every adsorbate crowds every other), and wrongly in 3 of the 11 that didn't. It was off by 78 K (16%; +58 K) in 18 lowest reported temperatures of growth, against 47 K for guessing, and by 267 K (50%; +255 K) in 8 of decomposition, or 126 K (24%; +37 K) with graphite, against 86 K. Temperatures outside 50 to 650 °C count as those ends, and without graphite 9 of the 15 precursors didn't decompose below 650 °C. Most of the processes that grew the metal burn the ligands of Ru, Rh or Ir, and none confirms the model's growth from a chloride, or of a silicide or an aluminide.", "Against the tabulated enthalpies of 26 whole reactions of 12 precursors (halides, carbonyls and RuO₄), for each molecule of precursor, the mean absolute error was 1.57 eV (47% of the mean size) in rev-vdW-DF2, 1.59 (47%) in r²SCAN+rVV10, 1.94 (57%) in optB88-vdW and 1.76 (52%) in RPBE. Every one was too far uphill in every method, so the methods' spread doesn't show this error. VASP repeated three of them in all but RPBE, and was a further 0.05 to 0.36 eV uphill (2% to 13% of the error). In rev-vdW-DF2, 93 differences between them of over 0.3 eV (5.1 on average) were 15% off, and 95% had the right sign. So rev-vdW-DF2 missed our pass mark (0.5 eV and 15%). For 3 that burn two precursors' ligands, the mean absolute error was 5.53 eV (8.9% of the mean size) in rev-vdW-DF2, 4.46 (7.1%) in r²SCAN+rVV10, 5.67 (9.1%) in optB88-vdW and 4.88 (7.8%) in RPBE. So rev-vdW-DF2 missed our pass mark (the same).", "Against 15 barriers of small molecules on Ru, Rh, Ir and NiAl, derived from measurements (three are those of functionals that match molecular beams, one of them RPBE), the mean absolute error was 0.41 eV (46% of the mean size) in rev-vdW-DF2, 0.50 (55%) in r²SCAN+rVV10, 0.35 (39%) in optB88-vdW and 0.16 (18%) in RPBE. On average rev-vdW-DF2 put the 7 from the gas 0.56 eV (77%) too low, the 5 splittings on the surface 0.29 eV (31%) too low and the 3 recombinations 0.28 eV (22%) too high. In rev-vdW-DF2, 29 differences between them of over 0.2 eV (0.87 on average) were 58% off, and 86% had the right sign. So rev-vdW-DF2 missed our pass mark (0.2 eV and 25%, with differences under 50% off and 85% right in sign). RPBE met it. Trends between faces are barely tested. No measured case had a halogen, a precursor or a large ligand, or was on Mo or a silicide.", "Against 9 binding energies of H, O and small molecules on Ru, Rh and Ir, derived from measurements, the mean absolute error was 0.33 eV (29% of the mean size) in rev-vdW-DF2, 0.49 (43%) in r²SCAN+rVV10, 0.33 (29%) in optB88-vdW and 0.29 (25%) in RPBE. In rev-vdW-DF2, all of them were too strong. RPBE's error is mostly that of NH₃ and two alkanes, which it binds too weakly or not at all. In rev-vdW-DF2, 7 differences between them of over 0.2 eV (0.61 on average) were 25% off, and 100% had the right sign. So rev-vdW-DF2 missed our pass mark (0.2 eV and 25%, with differences under 50% off and 85% right in sign). Trends between faces are barely tested. No measured case had a halogen, a precursor or a large ligand, or was on Mo or a compound."], "this_network": {"fragments": 76, "steps": {"with a saddle": 104, "with an estimated top": 1}, "layers": 12}, "how_steps_are_given": "Each functional's list is the reaction energy and the barrier (electronic, in eV), and log10 of the rate constant per second at 200, 300 and 400 °C. All are for the bare face, and count from reactants that lie apart, so crowding changes them. A rate is the constant times each reactant's coverage, and a landing's is for one site at its dose's pressure. The bonds and the prefactor are rev-vdW-DF2's, and the prefactor goes with the electronic barrier at 300 °C. The lists of fastest steps rank only scissions, chosen transfers and desorption, and not additions or most other reverse steps, which may be faster.", "cycle": {"simulation": "rev-vdW-DF2's at 400 °C", "outcome": "no growth of Ir, with solid C favoured", "route": "A closed route for one unit of film, which doesn't run at any useful rate. It's pieced together from the commonest steps in any of that simulation's cycles, with a preference for taking up a co-reactant and for ordinary by-products.", "net": {"reaction": "IrCp(CO)2(g) + 1/2 chd(g) → Ir(s) + 1/2 C6H6(g) + CpH(g) + 2 CO(g)", "electronic energy, and free energy at 200, 300 and 400 °C with each gas at 1 bar, in eV": {"rev-vdW-DF2": [1.07, -0.42, -0.7, -0.98], "r²SCAN+rVV10": [1.22, -0.28, -0.56, -0.83], "optB88-vdW": [1.0, -0.49, -0.77, -1.05], "RPBE": [1.11, -0.39, -0.67, -0.94]}, "agreement": "The functionals agree on the sign at 300 °C, where they differ by up to 0.21 eV, or 31% of its mean size.", "by_other_methods": {"about": "Enthalpy at 298 K, partly from measurement. The gases and the solid's free atoms are in each method, in Gaussians, with rev-vdW-DF2's vibrations. The atoms condense by their elements' measured enthalpies of sublimation (CRC Handbook, 2000), and a compound forms from its elements in rev-vdW-DF2. It has no spin–orbit coupling, whose lowering of a heavy atom would put deposition further downhill. No rate or simulation uses it. Against the tabulated enthalpies of 12 reductions of gaseous halides and oxides by H₂, the mean absolute error was 0.46 eV (20% of the mean size) in ωB97M-V, 0.55 (23%) in ωB97M(2) and 0.35 (15%) in CCSD(T). So ωB97M-V missed our pass mark (0.5 eV and 15%). On the 26 reactions by which the slabs' methods were checked, the mean absolute error was 0.72 eV (21% of the mean size) in ωB97M-V, 0.85 (25%) in ωB97M(2) and 0.32 (9.4%) in CCSD(T). On the 3 that burn ligands, the mean absolute error was 1.68 eV (2.7% of the mean size) in ωB97M-V, 1.68 (2.7%) in ωB97M(2) and 0.32 (2.1%) in CCSD(T) (on the 1 that gave a value). No scored case had Rh or Ir.", "enthalpy_at_25_°C_eV": {"CCSD(T)": 0.85, "ωB97M-V": 0.59, "ωB97M(2)": 1.44}}}, "doses": [{"dose": "IrCp(CO)2", "sum": "IrCp(CO)2(g) + H* → Ir(s) + CpH(g) + 2 CO(g)", "steps": [{"step": "IrCp(CO)2(g) → IrCp(CO)2*", "rev-vdW-DF2": [-3.55, 0.0, 3.7, 3.6, 3.6], "r²SCAN+rVV10": [-4.08, 0.0, 3.7, 3.6, 3.6], "optB88-vdW": [-3.45, 0.0, 3.7, 3.6, 3.6], "RPBE": [-1.36, 0.0, 3.7, 3.6, 3.6]}, {"step": "IrCp(CO)2* → IrCp(CO)* + CO*", "rev-vdW-DF2": [-0.35, 0.32, 9.5, 10.2, 10.7], "r²SCAN+rVV10": [-0.42, 0.3, 9.7, 10.4, 10.9], "optB88-vdW": [-0.41, 0.27, 10.1, 10.7, 11.1], "RPBE": [-0.88, 0.0, 13.0, 13.1, 13.1], "bonds_at_the_saddle": "Ir–C 2.41 Å", "log10_prefactor": 13.0}, {"step": "IrCp(CO)* → Ir(Cp)* + CO*", "rev-vdW-DF2": [-0.37, 0.06, 12.0, 12.1, 12.2], "r²SCAN+rVV10": [-0.42, 0.03, 12.3, 12.3, 12.4], "optB88-vdW": [-0.39, 0.05, 12.1, 12.2, 12.3], "RPBE": [-0.55, 0.04, 12.2, 12.3, 12.3], "bonds_at_the_saddle": "Ir–C 2.47 Å", "log10_prefactor": 12.6}, {"step": "Ir(Cp)* → Ir* + (Cp)*", "note": "Its top is the highest of several saddles.", "rev-vdW-DF2": [0.58, 1.16, -0.8, 1.2, 2.6], "r²SCAN+rVV10": [0.58, 1.19, -1.2, 0.9, 2.3], "optB88-vdW": [0.65, 1.24, -1.7, 0.4, 1.9], "RPBE": [1.27, 1.9, -8.7, -5.4, -3.0], "bonds_at_the_saddle": "Ir–C 2.44 Å", "log10_prefactor": 11.4}, {"step": "(Cp)* + H* → CpH*", "rev-vdW-DF2": [0.36, 0.94, 3.0, 4.7, 5.9], "r²SCAN+rVV10": [0.46, 0.98, 2.5, 4.3, 5.6], "optB88-vdW": [0.29, 0.99, 2.5, 4.3, 5.6], "RPBE": [0.26, 0.93, 3.0, 4.8, 6.0], "bonds_at_the_saddle": "C–H 1.46 Å", "log10_prefactor": 13.0}, {"step": "CpH* → CpH(g)", "rev-vdW-DF2": [2.48, 2.48, -7.1, -2.6, 0.5], "r²SCAN+rVV10": [2.87, 2.87, -11.3, -6.1, -2.5], "optB88-vdW": [2.35, 2.35, -5.7, -1.5, 1.4], "RPBE": [0.99, 0.99, 8.7, 10.4, 11.6], "log10_prefactor": 19.2}, {"step": "CO* → CO(g)", "times": "2", "rev-vdW-DF2": [2.18, 2.18, -6.5, -2.7, 0.0], "r²SCAN+rVV10": [2.43, 2.43, -9.2, -4.8, -1.8], "optB88-vdW": [2.13, 2.13, -6.0, -2.3, 0.4], "RPBE": [1.8, 1.8, -2.5, 0.7, 2.9], "log10_prefactor": 16.5}, {"step": "Ir* → Ir(s)", "reaction_energy_eV": {"rev-vdW-DF2": -1.83, "r²SCAN+rVV10": -1.93, "optB88-vdW": -1.73, "RPBE": -1.72}}]}, {"dose": "chd", "sum": "1/2 chd(g) → 1/2 C6H6(g) + H*", "steps": [{"step": "chd(g) → chd*", "times": "1/2", "rev-vdW-DF2": [-2.53, 0.0, 5.0, 4.9, 4.9], "r²SCAN+rVV10": [-2.96, 0.0, 5.0, 4.9, 4.9], "optB88-vdW": [-2.38, 0.0, 5.0, 4.9, 4.9], "RPBE": [-0.81, 0.0, 5.0, 4.9, 4.9]}, {"step": "chd* → cyclo[CH2CHCHCHCHCH]* + H*", "times": "1/2", "rev-vdW-DF2": [-0.48, 0.44, 9.2, 9.8, 10.3], "r²SCAN+rVV10": [-0.6, 0.4, 9.6, 10.2, 10.6], "optB88-vdW": [-0.42, 0.53, 8.2, 9.0, 9.6], "RPBE": [-0.35, 0.56, 7.9, 8.8, 9.4], "bonds_at_the_saddle": "C–H 1.48 Å", "log10_prefactor": 13.7}, {"step": "cyclo[CH2CHCHCHCHCH]* → C6H6* + H*", "times": "1/2", "rev-vdW-DF2": [-0.47, 0.44, 9.3, 9.9, 10.4], "r²SCAN+rVV10": [-0.54, 0.41, 9.6, 10.2, 10.6], "optB88-vdW": [-0.41, 0.54, 8.2, 9.0, 9.6], "RPBE": [-0.35, 0.55, 8.1, 9.0, 9.6], "bonds_at_the_saddle": "C–H 1.50 Å", "log10_prefactor": 13.8}, {"step": "C6H6* → C6H6(g)", "times": "1/2", "rev-vdW-DF2": [2.29, 2.29, -6.0, -1.8, 1.1], "r²SCAN+rVV10": [2.73, 2.73, -10.8, -5.8, -2.3], "optB88-vdW": [2.04, 2.04, -3.4, 0.3, 2.9], "RPBE": [0.5, 0.5, 13.0, 13.1, 13.1], "log10_prefactor": 18.3}]}]}, "competing_reactions": {"fastest_steps_of_each_reactant_and_ligand": {"IrCp(CO)2*": [{"step": "IrCp(CO)2* → IrCp(CO)* + CO*", "values": "as above"}, {"step": "IrCp(CO)2* → Ir(CO)2* + (Cp)*", "rev-vdW-DF2": [-0.21, 0.41, 9.0, 9.7, 10.2], "r²SCAN+rVV10": [-0.23, 0.41, 9.0, 9.7, 10.2], "optB88-vdW": [-0.23, 0.43, 8.7, 9.5, 10.0], "RPBE": [-0.46, 0.43, 8.7, 9.5, 10.0], "bonds_at_the_saddle": "Ir–C 2.40 Å", "log10_prefactor": 13.3}, {"step": "IrCp(CO)2* → Ir(cyclo[CCHCHCHCH])(CO)2* + H*", "rev-vdW-DF2": [-0.34, 0.69, 7.1, 8.2, 9.0], "r²SCAN+rVV10": [-0.44, 0.62, 7.9, 8.9, 9.5], "optB88-vdW": [-0.29, 0.8, 5.9, 7.3, 8.2], "RPBE": [-0.31, 0.69, 7.2, 8.3, 9.0], "bonds_at_the_saddle": "C–H 1.44 Å", "log10_prefactor": 14.3}, {"step": "IrCp(CO)2* → IrCp(CO)2(g)", "rev-vdW-DF2": [3.55, 3.55, -18.5, -11.9, -7.3], "r²SCAN+rVV10": [4.08, 4.08, -24.1, -16.6, -11.3], "optB88-vdW": [3.45, 3.45, -17.4, -11.0, -6.6], "RPBE": [1.36, 1.36, 4.8, 7.3, 9.1], "log10_prefactor": 19.3}], "chd*": [{"step": "chd* → cyclo[CH2CHCHCHCHCH]* + H*", "values": "as above"}, {"step": "chd* → chd(g)", "rev-vdW-DF2": [2.53, 2.53, -7.9, -3.2, 0.0], "r²SCAN+rVV10": [2.96, 2.96, -12.5, -7.0, -3.3], "optB88-vdW": [2.38, 2.38, -6.3, -1.9, 1.1], "RPBE": [0.81, 0.81, 10.5, 11.9, 12.9], "log10_prefactor": 19.0}], "(Cp)*": [{"step": "(Cp)* → cyclo[CCHCHCHCH]* + H*", "rev-vdW-DF2": [0.6, 1.15, 2.8, 4.7, 6.0], "r²SCAN+rVV10": [0.56, 1.15, 2.8, 4.7, 6.0], "optB88-vdW": [0.66, 1.21, 2.1, 4.1, 5.6], "RPBE": [0.68, 1.21, 2.2, 4.2, 5.6], "bonds_at_the_saddle": "C–H 1.57 Å", "log10_prefactor": 14.8}, {"step": "(Cp)* → CHCHCHCHCH*", "rev-vdW-DF2": [0.11, 1.13, 1.6, 3.7, 5.1], "r²SCAN+rVV10": [0.09, 1.17, 1.3, 3.4, 4.8], "optB88-vdW": [0.15, 1.19, 1.0, 3.2, 4.7], "RPBE": [0.19, 1.21, 0.9, 3.0, 4.5], "bonds_at_the_saddle": "C–C 2.02 Å", "log10_prefactor": 13.6}], "CO*": [{"step": "CO* → CO(g)", "values": "as above"}, {"step": "CO* → C* + O*", "rev-vdW-DF2": [1.25, 3.12, -20.5, -14.8, -10.8], "r²SCAN+rVV10": [1.18, 3.24, -21.8, -15.9, -11.8], "optB88-vdW": [1.36, 3.23, -21.7, -15.8, -11.7], "RPBE": [1.66, 3.49, -24.5, -18.1, -13.6], "bonds_at_the_saddle": "C–O 1.82 Å", "log10_prefactor": 12.6}]}, "the_precursor_alone": {"about": "One dose and purge of the precursor on the clean face at 400 °C, in rev-vdW-DF2's simulation.", "gases_given_off_less_taken_up_per_nm2": {"CO(g)": 8.4, "IrCp(CO)2(g)": -4.2, "H2(g)": 3.7, "CpH(g)": 0.31}, "left_on_each_nm2": {"CCHCHCHC*": 3.9}, "one_of_its_routes": "IrCp(CO)2(g) → Ir(s) + CCHCHCHC* + 2 CO(g) + H2(g)", "steps": [{"step": "IrCp(CO)2(g) → IrCp(CO)2*", "values": "as above"}, {"step": "IrCp(CO)2* → IrCp(CO)* + CO*", "values": "as above"}, {"step": "IrCp(CO)* → Ir(Cp)* + CO*", "values": "as above"}, {"step": "Ir(Cp)* → Ir* + (Cp)*", "values": "as above"}, {"step": "(Cp)* → cyclo[CCHCHCHCH]* + H*", "values": "as above"}, {"step": "cyclo[CCHCHCHCH]* → CHCHCHCHC*", "rev-vdW-DF2": [-0.77, 0.88, 4.1, 5.6, 6.8], "r²SCAN+rVV10": [-0.87, 0.86, 4.3, 5.9, 7.0], "optB88-vdW": [-0.73, 0.92, 3.6, 5.3, 6.5], "RPBE": [-0.75, 0.9, 3.9, 5.5, 6.7], "bonds_at_the_saddle": "C–C 2.00 Å", "log10_prefactor": 13.4}, {"step": "CHCHCHCHC* → CCHCHCHC* + H*", "rev-vdW-DF2": [-0.17, 0.52, 9.1, 9.9, 10.5], "r²SCAN+rVV10": [-0.21, 0.49, 9.4, 10.2, 10.7], "optB88-vdW": [-0.2, 0.55, 8.8, 9.7, 10.3], "RPBE": [-0.25, 0.49, 9.4, 10.1, 10.7], "bonds_at_the_saddle": "C–H 1.32 Å", "log10_prefactor": 14.4}, {"step": "CO* → CO(g)", "times": "2", "values": "as above"}, {"step": "2 H* → H2*", "rev-vdW-DF2": [0.96, 1.01, 4.0, 6.0, 7.3], "r²SCAN+rVV10": [1.18, 1.19, 2.2, 4.4, 6.0], "optB88-vdW": [0.88, 0.95, 4.7, 6.5, 7.8], "RPBE": [0.77, 0.93, 4.9, 6.7, 7.9], "bonds_at_the_saddle": "H–H 0.76 Å", "log10_prefactor": 14.9}, {"step": "H2* → H2(g)", "rev-vdW-DF2": [0.05, 0.05, 11.1, 11.0, 11.0], "r²SCAN+rVV10": [0.06, 0.06, 11.0, 10.9, 10.9], "optB88-vdW": [0.06, 0.06, 11.0, 10.9, 10.9], "RPBE": [-0.02, 0.0, 11.8, 11.6, 11.5], "log10_prefactor": 11.4}, {"step": "Ir* → Ir(s)", "values": "as above"}]}, "by_thermodynamics": {"about": "Each reactant's most favourable overall reaction by itself or with the film, whatever its rate, among the calculated solids and this network's gases, by rev-vdW-DF2's free energy at 300 °C.", "IrCp(CO)2": {"reaction": "IrCp(CO)2(g) → Ir(s) + 19/4 C(s) + CO2(g) + 5/4 CH4(g)", "electronic energy, and free energy at 200, 300 and 400 °C with each gas at 1 bar, in eV": {"rev-vdW-DF2": [-3.67, -4.13, -4.22, -4.3], "r²SCAN+rVV10": [-3.79, -4.25, -4.34, -4.42], "optB88-vdW": [-3.68, -4.13, -4.22, -4.31], "RPBE": [-2.6, -3.05, -3.14, -3.23]}, "agreement": "The functionals agree on the sign at 300 °C, where they differ by up to 1.20 eV, or 30% of its mean size."}, "chd": {"reaction": "chd(g) → 4 C(s) + 2 CH4(g)", "electronic energy, and free energy at 200, 300 and 400 °C with each gas at 1 bar, in eV": {"rev-vdW-DF2": [-2.61, -3.19, -3.29, -3.38], "r²SCAN+rVV10": [-2.76, -3.33, -3.44, -3.53], "optB88-vdW": [-2.65, -3.22, -3.32, -3.42], "RPBE": [-2.14, -2.71, -2.81, -2.91]}, "agreement": "The functionals agree on the sign at 300 °C, where they differ by up to 0.63 eV, or 20% of its mean size."}}, "decomposition_in_the_gas": {"method": "Single points in Gaussian bases in our DFT code, on PBE0-D3(BJ) structures, for the single steps that a search with the learned potential OrbMol-v2 found likeliest. Saddles have transition-state theory's rates, and bonds that break without one a ceiling, from rejoining at every collision. The rates are for 10 Pa of the vapour in 100 Pa of N2, and are forward ones alone, so less is lost where the products rejoin. Surfaces, chains and routes of several steps aren't counted, and can be far faster. Against 5 measured rates of silanes' and aluminium alkyls' eliminations at high pressure, the rates were off by a mean factor of 18.1 in ωB97M-V, 19.8 in PBE0-D3(BJ) and 86.0 in r²SCAN-D4. As free-energy barriers, in ωB97M-V, 8 differences between them of over 0.2 eV (0.68 on average) were 29% off, and 100% had the right sign. So ωB97M-V missed our pass mark (tenfold, with differences under 50% off and 85% right in sign). No transition metal's rate was checked, nor the slowing at low pressure. These rates aren't in the simulation.", "IrCp(CO)2": {"fastest_at_400_°C": "IrCp(CO)2 → IrCp(CO) + CO", "doubts": ["Some of these results are doubtful; see the notes after them."], "log10 of a ceiling on the calculated channels' forward rate per second at 200, 300 and 400 °C": {"ωB97M-V": [-11.3, -6.1, -2.4], "PBE0-D3(BJ)": [-14.3, -8.5, -4.5], "r²SCAN-D4": [-14.4, -8.6, -4.6], "ωB97M(2)": [-14.0, -8.3, -4.4], "CCSD(T)": [-12.7, -7.2, -3.4]}, "notes_on_the_results": {"doubts": ["The fastest channel, IrCp(CO)2 → IrCp(CO) + CO, needs a change of spin, so its real rate may be lower by many powers of ten."]}}, "chd": {"fastest_at_400_°C": "chd → cyclo[CH2CHCHCHCHCH] + H", "doubts": ["A molecule with a ring or a multiple bond often falls apart fastest by a shift of hydrogen, a retro-ene step or its ring's opening, which the total lacks."], "log10 of a ceiling on the calculated channels' forward rate per second at 200, 300 and 400 °C": {"ωB97M-V": [-17.9, -11.9, -7.6], "PBE0-D3(BJ)": [-15.8, -10.2, -6.2], "r²SCAN-D4": [-14.8, -9.3, -5.4], "ωB97M(2)": [-18.4, -12.3, -7.9], "CCSD(T)": [-18.5, -12.3, -8.0]}}}}, "simulated_growth": {"about": "Simulated every 25 °C. Growth is the metal's atoms a nm² in the last cycle, and counts from 0.15. It's unlimited, as in chemical vapour deposition, if it's over 30 or if a dose of the precursor by itself still deposits over a quarter as much after 200 to 1,900 s of it, on the shared steps, which lack any traps or routes that this cycle's add. That deposit may then still be changing, by tenfold or more. What one reactant deposits otherwise is named at about that share, and etching is a net loss of the metal. Such rates assume an endless supply of gas. Self-limited growth needn't be saturated, since the cycle may clear the residues that stop a reactant by itself. A window is where growth is self-limited, the metal's share of the deposit is within 9 at.% of the film's, the precursor doesn't go on depositing with its residues, and no foreign solid is named. One is named only if it's favoured at the end of every dose (in unlimited growth, of the precursor's), among the elements and the incomplete set of compounds, nearly all binary, that were calculated. The face also has to hold over one atom a nm² of each of its foreign elements, even if only in whole ligands, so a solid may be favoured within a window too. Of several, the one that gains most for each of its atoms is named, though another may be more stable. All four functionals put every checked deposition from a halide, a carbonyl or RuO4 too far uphill, by about half of its enthalpy's mean size, so a lack of growth, or etching, may be false even where they agree.", "doubt": "As the precursor lands, a ligand already lets go of much of its hold on the metal, so its binding includes that, and its first barriers aren't those of the whole molecule. Whether a search finds such a form is partly chance, and can make similar precursors' binding differ by over 2 eV. The precursor's carbon has no sink in the model's main runs, so any that stays shuts the face, and limits the growth by assumption. A lack of deposition by the precursor alone, or a window's upper end, is therefore no sign that it's stable. In the other limit, if its carbon can also become graphite with no barrier, which may be too easy, the precursor alone first goes on depositing at 450 °C in rev-vdW-DF2. Only bare C atoms and chains become graphite, so any other fragments can jam the face, and delay that by over 100 K.", "rev-vdW-DF2": {"outcomes": {"50 to 100 °C": "no growth of Ir", "125 °C": "no growth of Ir, with solid C favoured", "150 to 225 °C": "no growth of Ir", "250 to 650 °C": "no growth of Ir, with solid C favoured"}, "°C": [100, 150, 200, 250, 300, 350, 400], "Ir in a cycle": [0.015, 0, 0, 0, 0, 0, 0], "Ir from the precursor alone, with no sink for its carbon": [0, 0.024, 0, 0, 0, 0, 0], "Ir from the precursor alone, if its residues can form solids, and its carbon graphite, with no barrier": [0, 0.024, 0, 0, 0, 0, 0], "still_changing_in_the_last_cycle": "125 to 150 °C", "earlier_cycles_that_did_grow_where_the_last_doesn't,_if_ten_or_more": {"150 °C": 21}, "C left in broken ligands by its first dose": [8.5, 6.3, 13, 19, 19, 19, 19], "at_400_°C_where_the_cycles_give_no_growth": {"left_on_each_nm2": {"CCHCHCHCC*": 2.9, "CCHCHC*": 1.3}, "most_limiting_step": "The face is still slowly filling with C, of which the doses remove less than they bring."}}, "r²SCAN+rVV10": {"outcomes": {"50 to 150 °C": "no growth of Ir", "175 to 650 °C": "no growth of Ir, with solid C favoured"}, "°C": [100, 150, 200, 250, 300, 350, 400], "Ir in a cycle": [0, 0.074, 0, 0, 0, 0, 0], "Ir from the precursor alone, with no sink for its carbon": [0, 0.024, 0, 0, 0, 0, 0], "Ir from the precursor alone, if its residues can form solids, and its carbon graphite, with no barrier": [0, 0.024, 0, 0, 0, 0, 0], "still_changing_in_the_last_cycle": "150 to 175 °C", "earlier_cycles_that_did_grow_where_the_last_doesn't,_if_ten_or_more": {"150 °C": 28, "175 °C": 19}, "C left in broken ligands by its first dose": [5.2, 5.3, 6.8, 19, 19, 19, 19], "at_400_°C_where_the_cycles_give_no_growth": {"left_on_each_nm2": {"CCHCHCHC*": 3.1, "CCHCHCHCC*": 0.42, "CCHCHC*": 0.4}, "most_limiting_step": "The face is still slowly filling with C, of which the doses remove less than they bring."}}, "optB88-vdW": {"outcomes": {"50 to 125 °C": "no growth of Ir", "150 °C": "no growth of Ir, with solid C favoured", "175 to 250 °C": "no growth of Ir", "275 to 650 °C": "no growth of Ir, with solid C favoured"}, "°C": [100, 150, 200, 250, 300, 350, 400], "Ir in a cycle": [0, 0.035, 0, 0, 0, 0, 0], "Ir from the precursor alone, with no sink for its carbon": [0, 0.019, 0, 0, 0, 0, 0], "Ir from the precursor alone, if its residues can form solids, and its carbon graphite, with no barrier": [0, 0.019, 0, 0, 0, 0, 0], "still_changing_in_the_last_cycle": "150 to 175 °C", "earlier_cycles_that_did_grow_where_the_last_doesn't,_if_ten_or_more": {"175 °C": 20}, "C left in broken ligands by its first dose": [2.9, 2.2, 2.5, 17, 19, 19, 19], "at_400_°C_where_the_cycles_give_no_growth": {"left_on_each_nm2": {"CCHCHCHCC*": 3.0, "CCHCHC*": 1.2}, "most_limiting_step": "The face is still slowly filling with C, of which the doses remove less than they bring."}}, "RPBE": {"outcomes": {"50 to 325 °C": "no growth of Ir", "350 to 650 °C": "no growth of Ir, with solid C favoured"}, "°C": [100, 150, 200, 250, 300, 350, 400], "Ir in a cycle": [0, 0, 0, 0.0097, 0, 0, 0], "Ir from the precursor alone, with no sink for its carbon": [0, 0, 0, 0, 0.0099, 0.014, 0], "Ir from the precursor alone, if its residues can form solids, and its carbon graphite, with no barrier": [0, 0, 0, 0, 0.01, 0.017, 2.1], "still_changing_in_the_last_cycle": "275 and 550 to 575 °C", "C left in broken ligands by its first dose": [0, 0, 0, 0.023, 0.49, 5.5, 13], "at_400_°C_where_the_cycles_give_no_growth": {"left_on_each_nm2": {"CCHCHCHCC*": 2.6, "CCHCHC*": 1.6}, "most_limiting_step": "The face is still slowly filling with C, of which the doses remove less than they bring."}}, "rev-vdW-DF2, if every adsorbate crowds every other": {"50 to 100 °C": "no growth of Ir", "125 °C": "no growth of Ir, with solid C favoured", "150 °C": "no growth of Ir", "175 to 625 °C": "no growth of Ir, with solid C favoured", "650 °C": "self-limited growth, with solid C favoured"}}, "one_simulated_cycle": {"about": "Cycle 100 of rev-vdW-DF2's simulation at 400 °C, on each nm². Only the largest amounts are given.", "doses": [{"dose": "IrCp(CO)2", "gases_given_off_less_taken_up": {}, "left_after_its_purge": {"CCHCHCHCC*": 2.9, "CCHCHC*": 1.3}}, {"dose": "chd", "gases_given_off_less_taken_up": {}, "left_after_its_purge": {"CCHCHCHCC*": 2.9, "CCHCHC*": 1.3}}]}, "simulated_window_up_to_400_°C": {"rev-vdW-DF2": "none", "r²SCAN+rVV10": "none", "optB88-vdW": "none", "RPBE": "none", "agreement": "No functional has one.", "rev-vdW-DF2, if every adsorbate crowds every other": "none"}}